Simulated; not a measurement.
{"property": "adsorption energy", "adsorbate": "SiH2(NHtBu)2", "adsorbate_name": "bis(tert-butylamino)silane", "adsorbate_formula": "C8H22N2Si", "surface": "bare C54-TiSi₂(001)", "series": ["Adsorption of the disubstituted silanes, SiH2X2, on bare C54-TiSi₂(001), changing the group X", "Adsorption of SiH2(NHtBu)2 on bare silicides and aluminides, changing the compound"], "definition": "The energy of the slab with one adsorbate, less those of the relaxed clean slab and the free adsorbate, so that a negative one means binding. It has no zero-point, thermal or spin–orbit term.", "method": "Plane-wave PAW DFT, with a dipole correction and Gaussian smearing of 0.2 eV, extrapolated to none. r²SCAN+rVV10 relaxed the slabs at a cutoff of 570 eV with a shifted 2×2 mesh, and their energies are single points with a Γ-centred 3×3 mesh. rev-vdW-DF2, vdW-DF2 and optB88-vdW each relaxed the lowest structure and its references again, with no search of its own (so a looser form may be lower in it) and with the slab scaled to its own lattice, at 510 eV (570 for vdW-DF2 and optB88-vdW). The free adsorbate is in a box, at Γ with 0.01 eV of smearing, relaxed from a conformer that the learned potential OrbMol chose. The DFT code's cutoffs are the middle of a smooth edge, and its single points have its search for lower electronic states. The slab's runs have no spin.", "slab": "The slab was cut from the bulk crystal, with 4 atomic layers. The lowest 2 are held at the bulk's places. Its cell has 32 Ti and 64 Si, and one adsorbate on one side, which is 0.64 per nm².", "search": "The learned potential PET-MAD with D3 and another learned potential proposed poses from 240 starts and 48 further moves. DFT took a few steps in 13 trials, and went on to relax 7. The search was for the whole molecule, and didn't look for its reactions, whose products may lie much lower. Starts were put in contact, so a barrier may lie between the gas and a structure here.", "known_errors": "This sort of face wasn't checked against measurements. On others r²SCAN+rVV10 mostly bound small adsorbates too strongly, with mean errors of 23% for atoms, radicals and CO on bare metals, 31% for other molecules there and 41% on bare conducting compounds. Against the RPA on its own structures, on Cu, Ru, Mo and TiN, r²SCAN+rVV10 bound molecules more strongly by 0.42 eV on average (44%, in 38 cases), and atoms and radicals by 0.45 eV (12%, in 17). rev-vdW-DF2 did so by 21% and 13%. In 70 random cases, two searches that were at least as thorough as this one differed by over 0.05 eV in five (by up to 1.2 eV, or about 50%), and in a sixth only one of them found a minimum with the molecule whole. So a lower structure is missed in a few per cent or more. In 25 cases, 1.3 to 2 times the area moved the energy by 0.02 eV on average (1%), and 0.19 at most. On ten metallic faces two more held layers moved CO's and O's energies by 0.06 eV on average (2%), and by 0.13 at most.", "notes": ["This four-layer slab takes a slight (2×1) distortion, which is calculated and not a measured one.", "The energies here count from a higher, metastable form."], "doubts": ["Some of these results are doubtful; see the notes after them."], "adsorption_energy_eV": {"r²SCAN+rVV10": -1.6, "rev-vdW-DF2": -1.52, "vdW-DF2": null, "optB88-vdW": -1.69}, "why_null": {"vdW-DF2": "The slab doesn't keep its form in that functional, where atoms of the clean one moved by up to 1.0 Å."}, "agreement": "The 3 functionals agree on the sign. They span 0.17 eV, or 11% of r²SCAN+rVV10's value.", "lower_product_from_another_start": {"about": "So in r²SCAN+rVV10 the whole adsorbate is at best metastable. The barrier to this wasn't calculated and may be high, and other products may lie lower.", "binding": "It is split into C8H21N2Si (bonded to the surface's Si and Ti) and H (bonded to the surface's Si). Within the adsorbate 1 Si–H bond opened.", "energy_from_the_same_zero_eV": {"r²SCAN+rVV10": -2.14, "rev-vdW-DF2": -2.05, "vdW-DF2": null, "optB88-vdW": -2.35}, "why_null": {"vdW-DF2": "The slab doesn't keep its form in that functional, where atoms of the clean one moved by up to 1.0 Å."}}, "log10_of_the_desorption_rate_per_s": {"about": "Only an estimate, which takes the binding energy for the barrier. Its prefactor of 1e16 per second is assumed, and could be off by two or three powers of ten. Each 0.1 eV of error in the energy is about another, and r²SCAN+rVV10 mostly binds too strongly, so the true rate is probably higher, and may lie outside the range. A reaction may come first.", "150 °C": {"r²SCAN+rVV10": -3, "range_over_the_functionals": [-4, -2]}, "300 °C": {"r²SCAN+rVV10": 2, "range_over_the_functionals": [1, 3]}}, "in_r²SCAN+rVV10": {"geometry": {"about": "A bond here is a distance within 0.4 Å of the sum of two covalent radii, or 0.3 Å with H.", "binding": "2 of its H are each bonded to 1 Ti of the surface; its Si is bonded to 1 Si and 2 Ti of the surface; 1 of its N is bonded to 1 Si of the surface.", "bonds_to_the_surface": {"adsorbate H (which had bonds to 1 Si) to surface Ti": {"ang": [1.91, 1.94], "bond_index_ICOBI": [0.24, 0.23]}, "adsorbate Si (which had bonds to 2 H and 2 N) to surface Ti": {"ang": [2.87, 3.06], "bond_index_ICOBI": [0.17, 0.1]}, "adsorbate Si (which had bonds to 2 H and 2 N) to surface Si": {"ang": [2.39], "bond_index_ICOBI": [0.62]}, "adsorbate N (which had bonds to 1 C, 1 H and 1 Si) to surface Si": {"ang": [2.05], "bond_index_ICOBI": [0.49]}}, "height_of_its_lowest_Si_over_the_outermost_Si_and_Ti_ang": 1.84, "its_most_changed_bonds_free_and_adsorbed_ang": {"Si–H": [[1.489, 1.658], [1.484, 1.646]], "Si–N": [[1.72, 1.839], [1.712, 1.736]], "C–N": [[1.469, 1.502], [1.468, 1.471]]}, "angles_free_and_adsorbed_deg": {"at its bonded N": [[111.5, 114.8, 129.7], [103.5, 104.8, 132.9]]}, "largest_move_in_the_slab_but_for_H_ang": {"Si": 0.62}, "shortest_distance_to_its_periodic_images_ang": 5.58}, "parts_of_the_energy_eV": {"straining_the_slab": 0.52, "straining_the_adsorbate": 2.49, "between_its_periodic_images_without_the_slab": -0.01, "joining_the_two_in_those_shapes": -4.6}, "rVV10's_term_within_the_whole_eV": -0.83, "bader_charges_e": {"net_on_the_adsorbate's_atoms": -0.74, "at_its_closest_bonds_before_and_after": {"adsorbate H (which had bonds to 1 Si)": [-0.72, -0.7], "adsorbate N (which had bonds to 1 C, 1 H and 1 Si)": [-1.55, -1.58], "surface Si": [-0.66, -0.64], "adsorbate Si (which had bonds to 2 H and 2 N)": [3.03, 2.32]}}, "dipole_of_the_free_adsorbate_debye": 1.26, "work_function_clean_and_covered_eV": [3.84, 3.12], "d_band_centre_of_the_clean_site_from_the_fermi_level_eV": {"Ti": 0.96}, "other_relaxed_structures": [{"binding": "2 of its H are each bonded to 1 Ti of the surface; its Si is bonded to 1 Ti of the surface.", "closest_bonds": ["adsorbate H (which had bonds to 1 Si) to surface Ti, 1.88 Å", "adsorbate Si (which had bonds to 2 H and 2 N) to surface Ti, 2.74 Å"], "energy_from_the_same_zero_eV": -1.51}, {"binding": "2 of its H are each bonded to 1 Ti of the surface; its Si is bonded to 1 Si and 2 Ti of the surface; 1 of its N is bonded to 1 Si of the surface.", "closest_bonds": ["adsorbate H (which had bonds to 1 Si) to surface Ti, 1.95 Å", "adsorbate H (which had bonds to 1 Si) to surface Ti, 1.97 Å"], "energy_from_the_same_zero_eV": -1.5}, {"binding": "2 of its H are each bonded to 1 Ti of the surface; its Si is bonded to 1 Si and 2 Ti of the surface.", "closest_bonds": ["adsorbate H (which had bonds to 1 Si) to surface Ti, 1.90 Å", "adsorbate H (which had bonds to 1 Si) to surface Ti, 1.90 Å"], "energy_from_the_same_zero_eV": -1.44}], "structure": {"about": "In Å, from the slab's nearest atom, with z along the outward normal.", "cell_ang": [[12.547, 0.0, 0.0], [-1.763, 12.492, 0.0], [0.0, 0.0, 30.0]], "adsorbate": ["Si 1.81 -1.70 1.80", "H 2.96 -2.87 1.79", "H 0.79 -0.39 1.70", "C -0.18 -4.51 2.90", "C 0.71 -3.60 3.78", "C 2.05 -4.30 4.02", "C 0.01 -3.38 5.11", "N 0.91 -2.28 3.17", "H -0.41 -5.45 3.40", "H -1.12 -4.00 2.65", "H 0.39 -4.76 1.99", "H 2.71 -3.65 4.60", "H 1.89 -5.22 4.59", "H 2.55 -4.55 3.09", "H -0.19 -4.33 5.62", "H -0.96 -2.88 4.96", "H 0.62 -2.75 5.76", "H 0.04 -1.75 3.24", "C 1.98 1.31 3.49", "C 3.28 0.58 3.22", "C 3.75 -0.11 4.51", "C 4.36 1.55 2.74", "N 3.14 -0.50 2.18", "H 1.59 1.79 2.59", "H 1.22 0.63 3.87", "H 2.16 2.09 4.24", "H 3.01 -0.85 4.82", "H 4.71 -0.62 4.35", "H 3.87 0.62 5.31", "H 3.97 2.19 1.93", "H 5.27 1.02 2.43", "H 4.65 2.25 3.53", "H 3.97 -1.09 2.31"], "nearest_atoms_of_the_slab": ["Ti 0.00 0.00 0.00", "Ti 3.57 -3.01 -0.04", "Si 3.44 -0.37 0.16", "Ti 4.94 1.67 -0.06", "Ti -0.73 -4.73 -0.01", "Si 0.76 -2.53 -0.18", "Si 1.65 2.17 -0.09", "Si 2.02 -5.37 -0.12", "Si 3.86 4.06 -0.07", "Si 5.69 -1.17 0.07", "Si 0.18 -7.32 -0.01", "Si -1.66 -2.24 -0.03", "Si 7.51 0.89 -0.08", "Si -3.39 -4.22 -0.02", "Si 4.55 -5.47 -0.04", "Si 6.39 4.00 -0.05", "Si -0.83 2.82 0.06"]}}, "as_the_other_functionals_relaxed_it": {"rev-vdW-DF2": {"lattice_longer_by_percent": 0.6, "bond_from_its_H_to_Ti_ang": 1.92}, "optB88-vdW": {"lattice_longer_by_percent": 1.0, "binding": "2 of its H are each bonded to 1 Ti of the surface; its Si is bonded to 1 Si and 2 Ti of the surface; 1 of its N is bonded to 1 Si of the surface. Within the slab 2 Si–Si and 2 Si–Ti bonds opened and 1 Si–Si bond formed.", "bond_from_its_H_to_Ti_ang": 1.92}}, "orbital_levels_from_the_vacuum_eV": {"about": "An empty level within 1.2 eV of the vacuum is left out.", "r²SCAN+rVV10": {"free_adsorbate": {"highest_filled": -5.37}}}, "notes_on_the_results": {"doubts": ["In optB88-vdW the adsorbate moved the slab otherwise than in r²SCAN+rVV10, by up to 0.8 Å.", "In optB88-vdW the lower product moved an atom of the slab by 1.1 Å, against 0.3 in r²SCAN+rVV10, and opened 4 bonds in all, against 1, so that value may be for another structure."]}, "runs_below": "They are those on the slab with its adsorbate, and any that ran out of memory. The references' had like inputs, and are left out with their warnings. The first steps were stopped after six on purpose, which the DFT code can call a failure.", "run_times": ["relaxations with a learned potential, and not DFT (129 atoms): 65 s on one shared H100.", "search for poses with the learned potential PET-MAD-S 1.6.0 and D3 (129 atoms): 2,002 s on 16 vCPUs (AMD EPYC).", "r²SCAN+rVV10 first steps from several poses in the DFT code, 4 runs (129 atoms): 821 to 1,495 s each on 8 vCPUs (AMD EPYC, Intel Xeon).", "r²SCAN+rVV10 relaxation, 7 runs (129 atoms): 642 to 1,118 s each on 8 vCPUs (AMD EPYC, Intel Xeon).", "r²SCAN+rVV10 single point, 5 runs (129 atoms): 232 to 861 s each on 16 vCPUs (AMD EPYC, Intel Xeon).", "rev-vdW-DF2 relaxation, 2 runs (129 atoms): 690 to 938 s each on 8 vCPUs (AMD EPYC, Intel Xeon).", "rev-vdW-DF2 single point, 2 runs (129 atoms): 75 to 104 s each on 16 vCPUs (AMD EPYC, Intel Xeon).", "vdW-DF2 relaxation, 2 runs (129 atoms): 784 to 1,129 s each on 8 vCPUs (AMD EPYC).", "vdW-DF2 single point, 2 runs (129 atoms): 84 to 108 s each on 16 vCPUs (AMD EPYC).", "optB88-vdW relaxation, 2 runs (129 atoms): 491 to 1,439 s each on 8 vCPUs (AMD EPYC, Intel Xeon).", "optB88-vdW single point, 2 runs (129 atoms): 85 to 319 s each on 16 vCPUs (AMD EPYC, Intel Xeon)."]}